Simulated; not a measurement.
{"formula": "LaMgRu", "space_group": "C2/m", "property": "Mössbauer parameters", "of": {"nucleus": "99Ru"}, "method": {"name": "r²SCAN", "program": "dft", "known_error": "In our tests its isomer shifts missed 11 measured ones by 0.06 mm/s on average, of a range of 1.9."}, "notes": ["The parameters are for atoms at rest. Velocities are for the γ ray of 89.4 keV. The coupling is eQVzz, for the excited level's tabulated quadrupole moment Q of +231 mb (Stone, IAEA, INDC(NDS)-0833, 2021).", "The isomer shift is against Ru metal, from the density at the nucleus by a straight line that is fitted to the measured shifts of 11 sites. Four of those are complex ions, which we calculated in salts of our own choice. We haven't compared this nucleus's calculated couplings with measured ones."], "structure": {"cell": {"a": 10.138, "b": 4.629, "c": 7.233, "beta": 124.89}, "sites": [["La", "4i", 0.091, 0, 0.3261], ["Mg", "4i", 0.3021, 0, 0.9245], ["Ru", "4i", 0.3506, 0, 0.3511]], "relaxed_in": "r²SCAN", "starting_structure": "a calculated one from the Alexandria database"}, "values": {"sites": {"Ru": {"isomer_shift_mm_per_s": -0.04, "quadrupole_coupling_mm_per_s": 1.0, "Vzz_1e21_V_per_m2": 12.9, "asymmetry": 0.11, "Vzz_axis": "towards a neighbouring La"}}}, "ground_state": {"method": "r²SCAN", "program": "dft", "energy_above_hull_meV_per_atom": 42, "magnetic_order": "none"}, "notes_on_the_results": {"notes": ["By Löwdin's projections, Ru's d orbitals hold 7.68 electrons, and dxy + dx²−y² − (dxz + dyz)/2 − dz² is +0.21, with z along the axis of Vzz. These counts move charge from anions to cations, so they compare only between sites with like neighbours, and to about 0.03 electron. A positive imbalance makes Vzz more positive, but uneven p orbitals, which aren't counted, often outweigh it.", "The remaining notes are on the crystal's structure and ground state.", "The crystal lies 42 meV per atom above another structure of this formula, one from OQMD in space group Cmce."]}, "run_times": {"this_property": ["r²SCAN single point with electric field gradients, 2 runs (6 atoms): 15 s (1,350 k-points) and 31 s (3,072 k-points) on 16 vCPUs.", "r²SCAN single point (6 atoms, 672 k-points): 25 s on 4 vCPUs (AMD EPYC).", "Together these used 14 vCPU-minutes."]}}